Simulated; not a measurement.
{"formula": "C16H12", "space_group": "P2_1/c", "property": "band gap", "method": {"name": "HSE06, without phonons or spin–orbit coupling, but for the values that name the coupling", "program": "dft", "known_error": ""}, "notes": ["HSE06's band edges were sought on its k-mesh, at points where the ground state's bands lie at or near their edges, and where its own levels pointed to a narrower gap. So a place that symmetry doesn't fix is usually taken from those bands, and is only rough.", "Coordinates of k are in the reciprocal axes of the conventional cell."], "structure": {"cell": {"a": 12.077, "b": 5.077, "c": 8.672, "beta": 101.07}, "sites": [["C", "4e", 0.0506, 0.0414, 0.0371], ["C", "4e", 0.0902, 0.2615, 0.1576], ["C", "4e", 0.1682, 0.536, 0.5426], ["C", "4e", 0.2082, 0.1604, 0.153], ["C", "4e", 0.2399, 0.7104, 0.4868], ["C", "4e", 0.3212, 0.193, 0.2146], ["C", "4e", 0.3548, 0.6773, 0.5482], ["C", "4e", 0.3944, 0.0185, 0.1586], ["H", "4e", 0.0623, 0.241, 0.2696], ["H", "4e", 0.0725, 0.037, 0.615], ["H", "4e", 0.2112, 0.6361, 0.9017], ["H", "4e", 0.3524, 0.1579, 0.8016], ["H", "4e", 0.4152, 0.6924, 0.009], ["H", "4e", 0.4845, 0.0359, 0.2023]], "relaxed_in": "r²SCAN+rVV10", "starting_structure": "a measured one from the Crystallography Open Database"}, "values": {"band_gap_eV": 3.42, "gap_type": "indirect", "valence_top_at": "Γ", "conduction_bottom_at": "near k = (0.49, 0.3, 0.02)", "least_direct_gap_eV": 3.51, "least_direct_gap_at": "zone-boundary point k = (0.5, 0, 0)", "band_gap_with_spin_orbit_eV": 3.42}, "ground_state": {"method": "r²SCAN+rVV10", "program": "dft", "energy_above_hull_meV_per_atom": 252, "band_gap_eV": 2.78, "magnetic_order": "none"}, "notes_on_the_results": {"notes": ["Spin–orbit coupling doesn't change the gap in r²SCAN on this structure, and so is taken not to change HSE06's.", "The remaining notes are on the crystal's structure and ground state.", "Its volume ends 7% smaller than in the measured structure from which it began. The calculation leaves out thermal and zero-point expansion."]}, "run_times": {"this_property": ["HSE06 single point with band energies (56 atoms, 18 k-points, bands at 7 k-points): 27 s on 16 vCPUs (AMD EPYC).", "r²SCAN single point, 2 runs (56 atoms): 6 s (18 k-points) and 12 s (80 k-points) on 16 vCPUs (AMD EPYC).", "r²SCAN single point with band energies, 3 runs (56 atoms, 18 k-points): from 9 s (bands at 30 k-points) to 19 s (bands at 37 k-points) on 16 vCPUs (AMD EPYC), summing to 43 s.", "r²SCAN+SOC single point with band energies (56 atoms, 18 k-points, with a search for the band edges over many further k-points): 19 s on 16 vCPUs (AMD EPYC).", "Together these used 29 vCPU-minutes.", "Of these, the runs added for a study of the band edges with spin–orbit coupling (methods run: r²SCAN, r²SCAN+SOC) used 21 vCPU-minutes.", "A calculation may also rest on runs that weren't added for it."]}}